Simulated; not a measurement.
{"formula": "AlVO4", "space_group": "C2/m", "property": "point defect", "of": {"defect": "interstitial V"}, "method": {"name": "HSE06 supercell at one k-point, with the atoms held where r²SCAN left them after a search in PBEsol, and corrected for its size", "program": "VASP 6.6.1, with our DFT code for the band gap and the permittivities, and pydefect 0.10.1 for the correction"}, "notes": ["Charges from +5 to −1 were calculated, in a supercell of 96 atoms whose images lie 9.6 Å apart. There, at one mean-value k-point, away from Γ, VASP relaxed 31 defect structures with PBEsol, and then, with r²SCAN, the best at each charge that the defect held. A relaxation stops, often at its first step in the second functional, once it is predicted to gain under 4 meV more in the first or 8 meV in the second, and that gain is counted. One that runs out of steps may have up to 50 meV left. The size correction (after Kumagai and Oba) uses a static permittivity of 11 to 32 by axis.", "Only its likeliest places were calculated, so a lower one may have been missed. Only the nearest neighbours are listed, so longer bonds may be left out.", "In such a compound of V, HSE06's gap may be too wide as well as too narrow, and the levels' depths err with it.", "The remaining notes are on the crystal's structure and ground state.", "In our tests on thirteen oxides of pentavalent V, the gap in r²SCAN was from 13% narrower than the measured one to 30% wider, and more often wider."], "caution": "Some of these results are doubtful; see the notes after them.", "structure": {"cell": {"a": 11.665, "b": 3.601, "c": 6.372, "beta": 107.87}, "sites": [["Al", "4i", 0.2053, 0, 0.3179], ["V", "4i", 0.1012, 0, 0.7386], ["O", "4i", 0.0515, 0, 0.3465], ["O", "4i", 0.1405, 0, 0.0088], ["O", "4i", 0.2616, 0, 0.6476], ["O", "4i", 0.3667, 0, 0.3027]], "relaxed_in": "r²SCAN", "starting_structure": "a calculated one from the Alexandria database"}, "values": {"host_band_gap_eV": 3.87, "stable_charges": [5, 4, 3, 1, 0], "further_charges_may_be_stable": true, "transition_levels": [{"charges": "+5/+4", "above_valence_band_eV": 0.29, "below_conduction_band_eV": 3.58}, {"charges": "+4/+3", "above_valence_band_eV": 0.86, "below_conduction_band_eV": 3.02}, {"charges": "+3/+1", "above_valence_band_eV": 2.17, "below_conduction_band_eV": 1.7}, {"charges": "+1/0", "above_valence_band_eV": 2.9, "below_conduction_band_eV": 0.97}]}, "ground_state": {"method": "r²SCAN", "program": "our DFT code", "energy_above_hull_meV_per_atom": 11, "magnetic_order": "none"}, "notes_on_the_results": {"notes": ["VASP then ran HSE06 on eight of the defect's structures and on the perfect cell, with the atoms held. Those are the states that were stable in r²SCAN or might become so, with any other spin that lay lowest in PBEsol but that neither of the two could hold, and the hybrid hasn't tested any other charge. The valence-band top is the perfect cell's highest level, moved by r²SCAN's step from its k-point to the true top, and the gap of 3.9 eV is HSE06's by our DFT code.", "As the Fermi level rises through the gap, the defect's charge goes from +5 to +4, then +3, then +1, then 0. (+5/+4) lies 0.29 eV above the valence-band top and 3.58 eV below the conduction-band bottom. (+4/+3) lies 0.86 eV above the valence-band top and 3.02 eV below the conduction-band bottom. (+3/+1) lies 2.17 eV above the valence-band top and 1.70 eV below the conduction-band bottom. It takes more than one electron at once, but there the charge +2 lies 0.03 eV higher, so near that a negative U isn't shown. (+1/0) lies 2.90 eV above the valence-band top and 0.97 eV below the conduction-band bottom. No negative state was found to be stable in the gap.", "Counting from the valence-band top, the study from r²SCAN's energies, in the same gap, has (+5/+4) at 0.80 eV; (+4/+3) at 1.25 eV; (+3/+2) at 2.27 eV; (+2/+1) at 2.55 eV; (+1/0) at 3.06 eV.", "At a charge of +3, with two unpaired electrons and 86% of the atoms' spin on one V, it has 7 O at 2.07 to 2.27 Å. At a charge of +4, with one unpaired electron and 82% of the atoms' spin on one V, it has 7 O at 1.93 to 2.27 Å. At a charge of +1, with four unpaired electrons and 93% of the atoms' spin on three V, it has 5 O at 1.95 to 2.12 Å. At a charge of +5, it has 5 O at 1.76 to 2.12 Å. At a charge of 0, with three unpaired electrons and 74% of the atoms' spin on two V, it has 5 O at 1.97 to 2.16 Å.", "At a charge of +2, HSE06 leaves a force of 2.0 eV/Å, net of any in the perfect cell, on an atom of a localised state that misses being stable by 0.03 eV, so that state might gain up to some tenths of an eV by relaxing.", "Where V has a partly filled d or f shell, its levels are less sure, since its structures and spins come from semilocal functionals, and a hybrid too can misplace such a shell. At a charge of −1 a state with four unpaired electrons lay lowest in PBEsol, but had some of its charge in a band. So the one that was kept, with no unpaired electrons, may be an excited state, and that charge more stable than it seems. That near the valence-band top, and at so high a charge, (+5/+4) may not lie in the gap at all, given the error of the correction for the cell's size. At a charge of +5 the correction for the cell's size is 2.9 eV. It takes the charge as a point, and hasn't been tested here at so high a charge, so what rests on that state is less sure than usual.", "These further numbers aren't settled. Another state at a charge of −1 isn't counted, since a carrier is held only weakly or loosely, and a distortion that wasn't calculated might trap it. If it is counted, then by HSE06's own states, at +5, +4, +3, +2, +1, 0 and −1, (0/−1) lies 0.20 eV below the conduction-band bottom.", "The remaining notes are on the crystal's structure and ground state.", "The crystal lies 11 meV per atom above another structure of this formula, one from the Materials Project in space group P-1."], "on_the_method": {"known_error": "This sort of defect wasn't checked systematically, but donors' levels deeper than 0.1 eV were 0.3 eV from measured ones on average, and anion vacancies' 0.5 eV."}}, "run_times": {"this_property": ["Our DFT code, r²SCAN single point (12 atoms, 80 k-points): 7 s on 4 vCPUs (Intel Xeon).", "Our DFT code, HSE06 single point with band energies (12 atoms, 80 k-points, bands at 8 k-points): 76 s on 16 vCPUs (Intel Xeon).", "Our DFT code, r²SCAN single point with band energies (12 atoms, 196 k-points, bands at 4 k-points): 13 s on 4 vCPUs (Intel Xeon).", "Our DFT code, r²SCAN DFPT Γ-point phonons, permittivity and Born charges with their ground state (12 atoms, 120 k-points, further k-points of its own for the field's response): 20 s on 16 vCPUs (AMD EPYC).", "pydefect, finite-size charge corrections, 41 runs: 2 to 4 s each on 4 vCPUs, summing to 1.8 min.", "Its runs, timed or not, include those on the perfect crystal, and the semilocal search for the defect's structures."]}}